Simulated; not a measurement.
{"formula": "FeRh4Zn3", "space_group": "Pmmm", "property": "relaxed structure and formation energy", "method": {"name": "r²SCAN", "program": "dft", "known_error": "On magnetic metals in our tests, it missed measured formation enthalpies by 0.08 eV per atom and volumes by 2% on average. Its competing phases and elements may have used any of our builds. Put on one zero, their energies agreed within 0.13 meV per atom in nine of ten, but about one magnetic run in fifty ended in another state."}, "notes": ["A learned potential took the relaxation's first steps, and DFT finished it. No distortion of lower symmetry was looked for, except any that an order of spins or orbitals brings, so the crystal may be unstable against one.", "The hull is built from a list of measured and predicted phases of these elements, in the same method. Most of those were relaxed by a learned potential and then loosely by DFT, which in a few left the potential's cell as it was.", "In our tests the cohesive energies of 22 transition metals missed by 0.4 eV per atom on average, and a compound carries its elements' errors in proportion.", "The states at the Fermi level are averaged over about 0.1 eV.", "A label such as Rh1 counts that element's sites, in the structure's order.", "The formation energy is relative to ferromagnetic bcc Fe, fcc Rh and hcp Zn.", "Our list of phases has no other structure of this formula, so none was compared.", "r²SCAN puts the magnetic metals Cr, Fe and Co too low in energy beside many of their compounds, so one that has been made can seem unstable, most of all where that element is among its competing phases. In our tests, the formation energies of CoSb, Co₂P, Zr₂Co, HfCo₂, FeGe, FeSi and Cr₃Si lay about 0.1 to 0.2 eV per atom above measured ones, but those of Pt's alloys with Cr or Fe (CrPt₃, FePt, FePt₃ and Fe₃Pt) lay about as far below.", "r²SCAN can give a metal moments that are too large, or that the real one lacks, and can choose the wrong order."], "structure": {"cell": {"a": 3, "b": 4.219, "c": 8.419}, "sites": [["Fe", "1a", 0, 0, 0], ["Rh", "1f", 0.5, 0.5, 0], ["Rh", "1h", 0.5, 0.5, 0.5], ["Rh", "2s", 0.5, 0, 0.2453], ["Zn", "1c", 0, 0, 0.5], ["Zn", "2r", 0, 0.5, 0.2507]], "relaxed_in": "r²SCAN", "before_relaxation": {"source": "a calculated one from the Alexandria database", "space_group": "Pmmm", "cell": {"a": 3.035, "b": 4.262, "c": 8.502}, "sites": [["Fe", "1a", 0, 0, 0], ["Rh", "1f", 0.5, 0.5, 0], ["Rh", "1h", 0.5, 0.5, 0.5], ["Rh", "2s", 0.5, 0, 0.2439], ["Zn", "1c", 0, 0, 0.5], ["Zn", "2r", 0, 0.5, 0.2506]]}}, "values": {"formation_energy_eV_per_atom": -0.404, "energy_above_hull_meV_per_atom": 13, "cohesive_energy_eV_per_atom": 4.26, "band_gap_eV": 0.0, "states_at_fermi_level_per_eV_per_atom": 0.4, "unenhanced_sommerfeld_coefficient_mJ_per_K2_per_mol_of_atoms": 0.94, "density_g_per_cm3": 10.34, "volume_Å3_per_atom": 13.32, "magnetic_order": "antiferromagnetic", "kind_of_order_is_decided_in_this_method": true, "net_moment_μB_per_formula_unit": 0.0, "dimensions_of_bonding": 3, "is_polar": false, "nearest_neighbours_Å": {"Fe–Rh": 2.55, "Rh–Zn": 2.58}, "neighbours": {"Fe": "8 Rh (4 at 2.55 and 4 at 2.59 Å), 4 Zn at 2.98 Å and 2 Fe at 3.00 Å", "Rh1": "4 Fe at 2.59 Å, 4 Zn at 2.59 Å and 6 Rh (4 at 2.95 and 2 at 3.00 Å)", "Rh2": "8 Zn (4 at 2.58 and 4 at 2.59 Å) and 6 Rh (2 at 3.00 and 4 at 3.01 Å)", "Rh3": "2 Fe at 2.55 Å, 6 Zn (4 at 2.59 and 2 at 2.62 Å) and 6 Rh (2 at 2.95, 2 at 3.00 and 2 at 3.01 Å)", "Zn1": "8 Rh (4 at 2.59 and 4 at 2.62 Å) and 6 Zn (4 at 2.98 and 2 at 3.00 Å)", "Zn2": "8 Rh (2 at 2.58 and 6 at 2.59 Å), 4 Zn (2 at 2.98 and 2 at 3.00 Å) and 2 Fe at 2.98 Å"}, "lowest_mixture_of_other_formulas": [{"formula": "RhZn", "space_group": "Pm-3m", "share_of_atoms": 0.5, "formation_energy_eV_per_atom": -0.436, "structure_is_from": "the Materials Project"}, {"formula": "FeRh2Zn", "space_group": "Fm-3m", "share_of_atoms": 0.5, "formation_energy_eV_per_atom": -0.398, "structure_is_from": "the Materials Project"}], "energy_above_that_mixture_meV_per_atom": 13}, "run_times": {"relaxation_and_ground_state": ["The learned potential PET-OMat, first guess at the structure, which DFT may not use (8 atoms): 11 s on 4 vCPUs (AMD EPYC).", "r²SCAN single point, 9 runs (8 atoms): from 10 s (80 k-points, spin-polarised) to 23 s (512 k-points, spin-polarised, light settings) on 4 vCPUs (AMD EPYC), summing to 2.4 min.", "r²SCAN single point, 11 runs (spin-polarised): from 11 s (16 atoms, 240 k-points, light settings) to 38 s (32 atoms, 128 k-points, light settings) on 16 vCPUs (AMD EPYC), summing to 3.4 min.", "r²SCAN relaxation, 2 runs (spin-polarised): 14 s (8 atoms, 378 k-points, 5 steps) and 40 s (16 atoms, 384 k-points, 4 steps) on 16 vCPUs (AMD EPYC).", "r²SCAN single point with band energies (16 atoms, 384 k-points, bands at 222 k-points, spin-polarised): 49 s on 16 vCPUs (AMD EPYC).", "Together these used 92 vCPU-minutes."]}}